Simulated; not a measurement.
{"material": "amorphous Al₁O₁.₀₉N₀.₂₇ on monolayer MoSe₂", "family": "amorphous insulators on monolayer channels", "design": {"channel": "MoSe2", "host": "Al", "guest": null, "share": 0.3, "nitrogen": 0.2}, "what": "band alignment of amorphous Al₁O₁.₀₉N₀.₂₇ and monolayer MoSe₂, as the mean of 11 stacks", "method": "A stack is periodic, with one perfect trigonal prismatic sheet of 12 formula units between the two faces of a film of the insulator. The film was melted and quenched alone by the learned potential PET-MAD, with every mass set to 25 u, and four hydrogens on each face, which extra anions balance (two H₂O in an oxide). Restraints kept it within 21 Å, the anions apart, and each hydrogen on an anion near its face. That potential, with D3's dispersion, laid the sheet on the film and set the stack's height. Then r²SCAN+rVV10 relaxed its atoms for up to about eight steps at Γ, and r²SCAN at one other k-point lined up the sheet and the film's middle by the potentials at their atoms. The insulator's edges are medians over 6 cells of the glass alone, which PET-MAD quenched and r²SCAN relaxed. They are from PBE0 with 1/ε∞ of exact exchange, in one snapshot of PET-MAD's zero-point and 300 K vibrations. The sheet is cut from the 2H crystal, as r²SCAN+rVV10 relaxes that. Its edges are the free sheet's in HSE06, each moved as spin–orbit coupling moves r²SCAN's. The code is our DFT code, but for the crystal, the spin–orbit shifts and the glass's ε∞, which are VASP's. VASP is version 6.6.1, in our patched build r9 for the channel, and our patched build r10 for the permittivity. Stacks and cells of the glass are tested by their structures, with limits of our own, and those that fail are left out of the means. A stack fails if its film flew apart in the melt, if its film is polarised, if it holds a molecule of N₂, or if it partly crystallised. A cell of the glass fails for either of the last two reasons, and also counts as partly crystallised if neighbouring cations' bond-order vectors q₆ overlap by over 0.5 on average. One with a bond between two anions is also run in r²SCAN on 2×2×2 k-points, and fails unless it has a gap of at least 0.5 eV there. Any that fail several tests are counted under only one. The method's own check against measurements was made without these tests. A film counts as polarised if its ions' formal charges, such as −2 for O, add up to a dipole of over 15 e Å, or if its potential varies by over 1 eV with depth. That potential is r²SCAN's at the atoms, less the bulk glass's, averaged over each of six layers 3 Å deep, and without the part that the two surfaces share in the median of this design's films. PET-MAD gives forces in two ways, as the gradient of its energy and by a quicker direct prediction, which needn't agree with it. The glass alone was quenched with the gradient. The stacks, and the glasses in the method's own check against measurements, were quenched with the direct forces. The optical permittivity is from r²SCAN in VASP.", "check_against_measurements": {"summary": "This method failed its check, against 20 barriers for holes by photoemission on MoS₂ and WS₂ of one or more layers. A change of insulator was 1.31 eV off (root mean square), where 0.5 was allowed and predicting no change gives 1.28. The values were 1.0 eV off, and the worst, one each of TiO₂ and ZnO, 2.5 eV. Three changes of channel on silica were 0.95 eV off, against 0.57. Six conduction edges by internal photoemission were from 0.4 eV too low to 1.4 eV too high. These figures are from before hydrogen was tethered to the anions in the melt. The channel's gap, which the barrier for electrons subtracts, is unchecked, as are the density, the permittivity and the bonds.", "properties": {}}, "caveats": ["A stack has a gap if r²SCAN gives it over 0.3 eV at its one k-point. The others are averaged in, and the mean is unsound if they are the majority.", "By our own rule, a cell is partly crystallised if its cations' strongest Bragg peak is over half a perfect crystal's. Glassy ones have 0.15 to 0.4 of it, and some lie between.", "The hybrid's gaps of these glasses can miss those of real films by about 2 eV either way. Silica's is 9.9 eV against a measured 8.9 (Afanas'ev and Stesmans, 2000).", "The quick quench leaves defects in some films, such as molecules of water, or silicon with under four anions."], "caution": "Some of these results are doubtful; see the notes after them.", "percent_of_stacks_with_a_gap": 100.0, "channel_gap_ev": 1.799, "values": {"electron_barrier_ev": 1.607, "hole_barrier_ev": 2.471, "insulator_gap_ev": 5.876, "density_g_cm3": 2.942, "optical_permittivity": 2.98}, "standard_errors_of_sampling": {"electron_barrier_ev": 0.167, "hole_barrier_ev": 0.189, "insulator_gap_ev": 0.108, "density_g_cm3": 0.034, "optical_permittivity": 0.022}, "standard_deviation_between_stacks_ev": 0.55, "with_the_glass_edges_from": {"r2scan": {"electron_barrier_ev": 0.947, "hole_barrier_ev": 0.987}, "hse06": {"electron_barrier_ev": 1.139, "hole_barrier_ev": 1.702}, "dielectric_dependent_pbe0_at_rest": {"electron_barrier_ev": 1.748, "hole_barrier_ev": 2.576}}, "tests_of_the_structures": {"stacks": {"calculated": 16, "passed": 11, "polarised": 5}, "cells_of_the_glass": {"calculated": 6, "passed": 6}}, "estimate_for_four_sheets": {"how": "No such stack was calculated. Four free sheets' edges are placed by the potentials at their outermost sheet's atoms, in the monolayer's line-up. They are from a 6×6 k-mesh, which can widen the gap by about 0.1 eV.", "electron_barrier_ev": 1.646, "hole_barrier_ev": 2.692, "channel_gap_ev": 1.539}, "definitions": "The barrier for holes is the channel's valence edge less the insulator's, and that for electrons is the insulator's conduction edge less the channel's. By our own rule, the glass's valence edge passes over one filled level for every 20 anions, which in oxides usually puts it 0.2 to 0.7 eV under the highest, and with nitrogen can put it further. Its conduction edge passes over up to as many empty levels that are spread over fewer than ten atoms.", "notes_on_the_results": {"caveats": ["The barriers rest on the dipoles of the film's faces, which the potential and the assumed amount of hydrogen set, and the standard errors leave that out. The potential feels no long-range field, and nothing keeps a film unpolarised. So a stack's barriers are for the film's middle, between faces whose own can differ by up to 1 eV in the stacks that count. An insulator that is grown on a sheet may meet it quite differently, and its screening of the sheet's gap isn't included."]}, "run_times": ["r²SCAN and HSE06 on the channel in our DFT code, 2 runs (3 to 12 atoms): 10 to 58 s each on 16 vCPUs (AMD EPYC).", "melt and quench of the film with PET-MAD, 16 runs (163 atoms): 1,079 to 4,240 s each on 4 vCPUs (AMD EPYC, Intel Xeon).", "relaxation of the sheet on the film with PET-MAD and D3, 16 runs (199 atoms): 405 to 854 s each on 4 vCPUs (AMD EPYC, Intel Xeon).", "r²SCAN+rVV10 relaxation of the stack in our DFT code, 16 runs (199 atoms): 70 to 123 s each on 16 vCPUs (AMD EPYC).", "melt, quench and vibrations of the glass with PET-MAD, on its energy's gradient, 6 runs (130 atoms): 3,386 to 4,934 s each on 4 vCPUs (Intel Xeon).", "r²SCAN relaxation of the glass in our DFT code, 6 runs (130 atoms): 61 to 313 s each on 16 vCPUs (AMD EPYC, Intel Xeon).", "levels of the glass in our DFT code, once with HSE06 and twice with dielectric-dependent PBE0, 6 runs (130 atoms): 132 to 241 s each on 16 vCPUs (AMD EPYC)."]}